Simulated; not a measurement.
{"formula": "PbTi3O7", "space_group": "P2_1/m", "property": "point defect", "of": {"defect": "Cl on O's site", "site": ["O", "2e", 0.8324, 0.25, 0.9443]}, "method": {"name": "HSE06 supercell at one k-point, with the atoms held where r²SCAN left them after a search in PBEsol, and corrected for its size", "program": "VASP 6.6.1, with our DFT code for the band gap and the permittivities, and pydefect 0.10.1 for the correction", "known_error": "Twenty donors' levels were 0.13 eV from measured ones on average, but the eight deeper than 0.1 eV were 0.3 off and the worst 1.2."}, "notes": ["Only the nearest neighbours are listed, so longer bonds may be left out.", "In such a compound of Pb and Ti, HSE06's gap may be too wide as well as too narrow, and the levels' depths err with it.", "The remaining notes are on the crystal's structure and ground state.", "The gap in r²SCAN is typically 20 to 30% too narrow, by our tests."], "caution": "Some of these results are doubtful; see the notes after them.", "structure": {"cell": {"a": 6.608, "b": 3.805, "c": 10.756, "beta": 98.2}, "sites": [["Pb", "2e", 0.0043, 0.25, 0.1503], ["Ti", "2e", 0.2537, 0.25, 0.6553], ["Ti", "2e", 0.5516, 0.25, 0.8986], ["Ti", "2e", 0.6942, 0.25, 0.5653], ["O", "2e", 0.2505, 0.25, 0.8237], ["O", "2e", 0.3556, 0.25, 0.4788], ["O", "2e", 0.4739, 0.25, 0.0732], ["O", "2e", 0.566, 0.25, 0.7143], ["O", "2e", 0.7444, 0.25, 0.383], ["O", "2e", 0.8324, 0.25, 0.9443], ["O", "2e", 0.9552, 0.25, 0.6291]], "relaxed_in": "r²SCAN", "starting_structure": "a calculated one from the Materials Project"}, "values": {"host_band_gap_eV": 3.31, "stable_charges": null, "transition_levels": [{"charges": "+1/0", "above_valence_band_eV": null, "below_conduction_band_eV": null}]}, "ground_state": {"method": "r²SCAN", "program": "our DFT code", "energy_above_hull_meV_per_atom": 0, "magnetic_order": "none"}, "notes_on_the_results": {"notes": ["Charges from +1 to −1 were calculated, in a supercell of 88 atoms whose images lie 10.1 Å apart. There, at one mean-value k-point, away from Γ, VASP relaxed nine defect structures with PBEsol, and then, with r²SCAN, the best at each charge that the defect held. A relaxation stops, often at its first step in the second functional, once it is predicted to gain under 4 meV more in the first or 8 meV in the second, and that gain is counted. One that runs out of steps may have up to 50 meV left. The size correction (after Kumagai and Oba) uses a static permittivity of 32 to 65 by axis. Of three sites it is on the one that is lowest at a charge of +1, by 0.50 and 1.57 eV in PBEsol. Its other charges were started only there, and on another site its levels may differ. Of the seven sites that O has, only three were calculated.", "VASP then ran HSE06 on two of the defect's structures and on the perfect cell, with the atoms held. Those are the states that were stable in r²SCAN or might become so, and the hybrid hasn't tested any other charge. The valence-band top is the perfect cell's highest level, moved by r²SCAN's step from its k-point to the true top, and the gap of 3.3 eV is HSE06's by our DFT code. These values leave out spin–orbit coupling, which hardly changes the ground state's gap.", "The study in r²SCAN has these doubts. An electron traps itself beside it by 0.25 eV, and in the perfect crystal by perhaps 0.26 eV, so the defect hardly binds it, and the energy and levels at a charge of 0 aren't counted. The hybrid ran only on its structures, so a level beside a charge of 0 isn't settled here either.", "As the Fermi level rises through the gap, the defect's charge seems to go from +1 to 0. (+1/0) isn't settled, and came out 3.00 eV above the valence-band top and 0.31 eV below the conduction-band bottom. No negative state was found to be stable in the gap (but no starting structure put a second electron into the first one's distortion).", "Counting from the valence-band top, the study from r²SCAN's energies, in the same gap, has (+1/0) at 3.06 eV. That study's energy at a charge of 0 isn't plain r²SCAN's, whose self-interaction tends to spread a carrier. The trapped electron's energy is taken from its orbital, as calculated in the same structure without that carrier. Not all of that study's levels are settled.", "At a charge of +1, it has 1 Ti at 2.38 Å, 3 Pb at 2.65 to 2.72 Å and 2 O at 2.88 Å, where O had 1 Ti at 1.85 Å, 3 Pb at 2.34 to 2.48 Å and 2 O at 2.76 Å. At a charge of 0, with one unpaired electron and 64% of the atoms' spin on one Ti, it has 1 Ti at 2.39 Å, 3 Pb at 2.65 to 2.73 Å and 2 O at 2.87 Å, where O had 1 Ti at 1.85 Å, 3 Pb at 2.34 to 2.48 Å and 2 O at 2.76 Å.", "At a charge of −1 the extra electrons spread widely from each of the search's usual starting structures that settled in PBEsol, whose conduction band lies too low. So three distorted starting structures were relaxed again at a k-point where that band lies 0.09 eV higher. None gave a settled structure with those electrons localised in the gap. A DX centre isn't ruled out."]}, "run_times": {"this_property": ["Our DFT code, r²SCAN single point (22 atoms, 36 k-points): 9 s on 4 vCPUs (AMD EPYC).", "Our DFT code, HSE06 single point with band energies (22 atoms, 36 k-points, bands at 5 k-points): 2.2 min on 16 vCPUs (AMD EPYC).", "Our DFT code, r²SCAN single point with band energies (22 atoms, 80 k-points, bands at 4 k-points): 13 s on 4 vCPUs (AMD EPYC).", "Our DFT code, r²SCAN DFPT Γ-point phonons, permittivity and Born charges with their ground state (22 atoms, 60 k-points, further k-points of its own for the field's response): 64 s on 16 vCPUs (AMD EPYC).", "pydefect, finite-size charge corrections, 12 runs: 2 to 6 s each on 4 vCPUs, summing to 30 s.", "Its runs, timed or not, include those on the perfect crystal, and the semilocal search for the defect's structures."]}}